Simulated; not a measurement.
{"step": "CH3OH* → CH2OH* + H*", "face": "Ni₂Al₃(10-11)", "about": "Part of a network of reactions for the thermal atomic layer deposition of Ni2Al3 on itself. The slab was cut from the crystal at rev-vdW-DF2's lattice (a = 4.023, c = 4.895 Å), and is 8.5 Å thick, with its lowest 56% of atoms held and Al outermost. In rev-vdW-DF2 it had the lowest surface energy of 27 endings of 9 low-index faces that aren't polar, each in its smallest cell, at chemical potentials midway between those of the film's equilibria with its two neighbouring solids. In rev-vdW-DF2's tests of this slab with Cl, CO and an adatom, a finer k-mesh than the energies' moved an energy of adsorption by up to 0.01 eV (0.9%), a wider cell (where the site was the same) by 0.01 eV (0.9%), and more held layers by 0.04 eV (2.9%), where the percentages are of those energies' mean size.", "method": "Plane-wave PAW DFT in our DFT code. rev-vdW-DF2 made the structures and vibrations, from starts that learned potentials proposed, and r²SCAN+rVV10, optB88-vdW and RPBE are single points on those structures. optB88-vdW is close kin to rev-vdW-DF2, so their agreement shows little, and RPBE has no dispersion, so it binds large fragments too weakly. A star marks what is adsorbed. Each fragment is alone in its cell on a clean face, where a film that grows is crowded and rough. Energies are electronic, with no zero-point energy unless they say so. The slab is Al60Ni30, with its lowest 50 atoms held, in a cell of 1.21 nm² by 25 Å, with a dipole correction. Its k-mesh is 2×2 shifted for structures and 3×3 for energies, which are extrapolated from a Gaussian smearing of 0.2 eV. Each energy had a search for lower electronic states. rev-vdW-DF2's also tested for a magnet, and the other methods have spin only where it found one. Wavenumbers are with the slab held still, so by the reduced mass the stretch of a bond to one of its atoms is too low, by up to about half where that atom is much the lighter. Reactants and products are each at their lowest found, and apart, from runs that aren't among those timed here. Free molecules and solids were relaxed in rev-vdW-DF2 too, in cells and meshes of their own, and each method has one cutoff for them and the slab. Atoms count as bonded within 1.22 times the sum of their covalent radii plus 0.1 Å, and hollows of different stacking aren't told apart.", "search": "The learned potential PET-MAD began 18 scans and 40 guesses with the bonds half made, and refined the lowest, which it also tried at 24 other places. Another learned potential climbed from 32 copies of the lowest tops. DFT tried 3 of the lowest paths, and a lower one may exist. Moves between sites and conformers are taken to be faster than the step. One calculator jumped between all these structures, which is the likely cause of any warning on its trajectory's energy.", "known_errors": ["Against 15 barriers of small molecules on Ru, Rh, Ir and NiAl, derived from measurements (three are those of functionals that match molecular beams, one of them RPBE), the mean absolute error was 0.41 eV (46% of the mean size) in rev-vdW-DF2, 0.50 (55%) in r²SCAN+rVV10, 0.35 (39%) in optB88-vdW and 0.16 (18%) in RPBE. On average rev-vdW-DF2 put the 7 from the gas 0.56 eV (77%) too low, the 5 splittings on the surface 0.29 eV (31%) too low and the 3 recombinations 0.28 eV (22%) too high. In rev-vdW-DF2, 29 differences between them of over 0.2 eV (0.87 on average) were 58% off, and 86% had the right sign. So rev-vdW-DF2 missed our pass mark (0.2 eV and 25%, with differences under 50% off and 85% right in sign). RPBE met it. Trends between faces are barely tested. No measured case had a halogen, a precursor or a large ligand, or was on Mo or a silicide.", "A random 162 steps were searched again on PET-MAD alone, about three times as hard and from another seed. In rev-vdW-DF2 its top was over 0.1 eV lower (about 14% of a typical barrier) in 24, and that much higher in 11. Only 10 of the lower ones were converged saddles that lead to the products, and those were at most 0.5 eV lower.", "As a test of the program alone, VASP made r²SCAN+rVV10 single points on the same structures for 1099 steps of smaller fragments without spin. Its barriers differed from our DFT code's by a mean 0.004 eV (0.6% of their mean size), and by at most 0.03."], "outcome": "The top is a saddle that was converged on DFT's forces, with a negative curvature along its mode. DFT relaxations from its two sides gave the structures before and after it. Those could stop at 0.05 eV/Å, so either may be a shelf and no true minimum.", "top_above_the_reactants_eV": {"rev-vdW-DF2": 1.37, "r²SCAN+rVV10": 1.41, "optB88-vdW": 1.43, "RPBE": 1.51, "range": "0.14 eV, 10% of their mean size (0.06 eV without RPBE)"}, "top_above_the_free_molecule_eV": {"rev-vdW-DF2": 0.44, "r²SCAN+rVV10": 0.38, "optB88-vdW": 0.47, "RPBE": 1.05, "range": "0.67 eV, 115% of their mean size (0.09 eV without RPBE)", "signs": "agree"}, "reaction_energy_eV": {"rev-vdW-DF2": -0.5, "r²SCAN+rVV10": -0.58, "optB88-vdW": -0.58, "RPBE": -0.39, "range": "0.19 eV, 37% of their mean size (0.08 eV without RPBE)", "signs": "agree"}, "rates": {"about": "By transition-state theory, at kT/h over the highest in free energy of the top and the two sides, with no tunnelling, diffusion or count of equivalent paths. Where two fragments meet, a constant is per site, and is to be multiplied by both coverages. The adsorbate's atoms vibrate harmonically on a rigid slab, with imaginary modes and those under 50 cm⁻¹ raised to that, which understates the entropy of what is loosely bound.", "°C": [200, 300, 400], "forward": {"rev-vdW-DF2_zero_point_change_to_the_top_eV": -0.2, "rev-vdW-DF2_prefactor_over_the_top_at_300_°C_per_s": "3.2e+11", "log10_rate_constant_per_s": {"rev-vdW-DF2": [-1.0, 1.2, 2.7], "r²SCAN+rVV10": [-1.4, 0.8, 2.4], "optB88-vdW": [-1.6, 0.7, 2.3], "RPBE": [-2.5, -0.1, 1.7], "range": [1.5, 1.3, 1.0], "range_without_RPBE": [0.6, 0.5, 0.4]}}, "backward": {"rev-vdW-DF2_zero_point_change_to_the_top_eV": -0.05, "rev-vdW-DF2_prefactor_over_the_top_at_300_°C_per_s": "4.1e+12", "log10_rate_constant_per_s": {"rev-vdW-DF2": [-6.8, -3.4, -1.0], "r²SCAN+rVV10": [-8.1, -4.5, -1.9], "optB88-vdW": [-8.3, -4.6, -2.0], "RPBE": [-7.1, -3.7, -1.2], "range": [1.5, 1.2, 1.0], "range_without_RPBE": [1.5, 1.2, 1.0]}}, "from_the_gas": {"about": "Of an ideal gas that is trapped at every collision, and then either leaves or takes this step, on 15 sites a nm².", "collisions_per_site_and_s_at_10_Pa": [14000.0, 13000.0, 12000.0], "log10_chance_per_collision": {"rev-vdW-DF2": [-7.8, -7.2, -6.7], "r²SCAN+rVV10": [-7.2, -6.7, -6.2], "optB88-vdW": [-8.1, -7.4, -6.9], "RPBE": [-14.4, -12.6, -11.3], "range": [7.2, 5.9, 5.1], "range_without_RPBE": [0.9, 0.7, 0.7]}}}, "in_rev-vdW-DF2": {"apart": {"CH3OH*": "O to 1 Al", "CH2OH*": "C to 1 Al; O to 1 Al", "H*": "H to 1 Al"}, "along_the_path": {"before": {"eV_against_the_top_on_the_structures_mesh": -1.39, "parting_C1–H2_Å": 1.1, "bonded": "O to 1 Al"}, "top": {"eV_against_the_top_on_the_structures_mesh": 0.0, "parting_C1–H2_Å": 1.51, "bonded": "C to 1 Al; H to 2 Al; O to 1 Al"}, "after": {"eV_against_the_top_on_the_structures_mesh": -1.45, "parting_C1–H2_Å": 2.93, "bonded": "C to 1 Al; H to 1 Al; O to 1 Al"}}, "at_the_top": {"bonds_to_the_slab_Å": {"C1–Al(s)": [2.31], "H2–Al(s)": [1.84, 2.02], "O5–Al(s)": [2.05]}, "own_bonds_Å": {"C1–H3": 1.1, "C1–H4": 1.1, "C1–O5": 1.46, "O5–H6": 1.0}, "bader_charge_e": -0.95, "bader_charges_e": {"C1": 0.06, "H2": -0.42, "H3": 0.05, "H4": 0.04, "O5": -1.19, "H6": 0.5}, "work_function_eV": {"clean": 3.87, "with_it": 3.64}, "largest_move_of_a_slab_atom_Å": 0.26, "wavenumbers_cm-1": "1308i 147 163 226 279 353 618 643 861 867 1058 1067 1249 1305 1398 2908 3011 3070", "structure_Å": "C1 0.00 0.00 2.13; H2 0.29 1.30 1.42; H3 0.26 0.43 3.11; H4 0.33 -1.05 2.10; O5 -1.45 -0.04 1.98; H6 -1.75 0.92 1.97; Al(s) 0.86 0.27 0.00; Al(s) 0.01 2.79 0.09; Al(s) -2.01 -0.66 0.11"}}, "notes": ["No barrier was sought between the gas and its adsorbed state."], "run_times": ["a search for a fragment's poses with the learned potential PET-MAD (96 atoms): 294 s on 16 vCPUs (Intel Xeon).", "a search for a step's saddles with the learned potential PET-MAD (96 atoms): 1,651 s on 16 vCPUs (AMD EPYC).", "rev-vdW-DF2 search for a saddle and its ends in our DFT code, with the learned potential PET-MAD choosing the steps, 2 runs (96 atoms): 796 to 901 s each on 16 vCPUs (AMD EPYC, Intel Xeon).", "rev-vdW-DF2 relaxation of a slab in our DFT code (90 atoms): 31 s on 16 vCPUs (AMD EPYC).", "rev-vdW-DF2 single point on a slab in our DFT code, with a search for lower electronic states, 3 runs (90 to 96 atoms): 43 to 962 s each on 16 vCPUs (Intel Xeon).", "r²SCAN+rVV10 single point on a slab in our DFT code, with a search for lower electronic states, 2 runs (90 to 96 atoms): 135 to 305 s each on 16 vCPUs (AMD EPYC, Intel Xeon).", "optB88-vdW single point on a slab in our DFT code, with a search for lower electronic states, 2 runs (90 to 96 atoms): 32 to 76 s each on 16 vCPUs (AMD EPYC).", "RPBE single point on a slab in our DFT code, with a search for lower electronic states, 2 runs (90 to 96 atoms): 42 to 44 s each on 16 vCPUs (AMD EPYC).", "searches for saddles and their ends with a learned potential, and not DFT (96 atoms): 7 s on one shared H100.", "rev-vdW-DF2 force constants of an adsorbate by finite differences in our DFT code (96 atoms): 902 s on 16 vCPUs (Intel Xeon)."]}